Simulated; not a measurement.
{"formula": "Na2CdCl4", "space_group": "Pbam", "property": "effective masses", "method": {"name": "r²SCAN without spin–orbit coupling or phonons, as the bare bands' conductivity masses, averaged over each edge's carriers at 300 K", "program": "The DFT code and BoltzTraP2 26.3.1", "known_error": "We have no test on bands as narrow as its holes', whose masses depend strongly on the functional, and whose real carriers often hop as small polarons, while in our tests the electrons' masses of 12 semiconductors were 8% off HSE06's."}, "notes": ["A carrier's mass is the harmonic mean over directions.", "The distance to the next band is the least at one k-point, among the states within 0.1 eV of the edge.", "Coordinates of k are in the reciprocal axes of the conventional cell.", "The remaining notes are on the crystal's structure and ground state.", "The gap of a halide in r²SCAN is typically 25 to 35% too narrow, by our tests."], "caution": "The crystal's structure or ground state is in some doubt; see the notes after the results.", "values": {"electron_mass_mₑ": 0.45, "electron_masses_by_direction_mₑ": {"along c": 0.4, "along b": 0.46, "along a": 0.5}, "electron_density_of_states_mass_mₑ": 0.44, "effective_density_of_conduction_states_at_300_K_per_cm3": 7.3e+18, "conduction_bottom_at": "Γ", "distance_to_the_next_conduction_band_eV": 0.81, "hole_mass_mₑ": 3.2, "hole_masses_by_direction_mₑ": {"along b": 1.8, "along a": 4.9, "along c": 5.6}, "hole_density_of_states_mass_mₑ": 7.3, "effective_density_of_valence_states_at_300_K_per_cm3": 4.9e+20, "valence_top_at": "near k = (0.33, 0, 0)", "distance_to_the_next_valence_band_eV": 0.0}, "structure": {"cell": {"a": 7.002, "b": 11.986, "c": 3.928}, "sites": [["Na", "4g", 0.0877, 0.3178, 0], ["Cd", "2b", 0, 0, 0.5], ["Cl", "4g", 0.2478, 0.0434, 0], ["Cl", "4h", 0.1254, 0.7964, 0.5]], "relaxed_in": "r²SCAN", "starting_structure": "a calculated one from the Materials Project"}, "ground_state": {"method": "r²SCAN", "program": "dft", "energy_above_hull_meV_per_atom": 5, "magnetic_order": "none"}, "notes_on_the_results": {"notes": ["The remaining notes are on the crystal's structure and ground state.", "Learned potentials relaxed some other structures of this formula and put them higher, and DFT didn't calculate them, so one may still be lower."]}, "run_times": {"this_property": ["r²SCAN single point with band energies, 2 runs (14 atoms, 30 k-points): 12 s (bands at 1 k-point) and 13 s (bands at 40 k-points) on 4 vCPUs (AMD EPYC).", "r²SCAN single point with band energies, 5 runs (14 atoms, 30 k-points): from 7 s (bands at 150 k-points) to 27 s (bands at 320 k-points) on 16 vCPUs, summing to 76 s.", "BoltzTraP2, band interpolation and Boltzmann transport (14 atoms, 10 bands, 640 irreducible k-points): 26 s on 4 vCPUs (AMD EPYC).", "Together these used 24 vCPU-minutes."]}}